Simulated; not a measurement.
{"formula": "PtGe2Te2S2", "space_group": "C2/m", "property": "spin–orbit splittings at the band edges", "method": {"name": "r²SCAN with spin–orbit coupling", "program": "dft", "known_error": "In our tests on 11 semiconductors with no atom heavier than tellurium, r²SCAN's split-off energies were typically 5% under the measured ones (in Carrier and Wei, arXiv:cond-mat/0403409), while its gaps are usually too narrow, and its spin splittings have had only one test against measurement (Sakano et al., arXiv:1205.3005)."}, "notes": ["The bands, and so the gap, were made self-consistent with spin–orbit coupling, with no atom moved.", "The crystal has an inversion, which with time reversal keeps every level twofold, so no band's spins are split.", "Coordinates of k are in the reciprocal axes of the conventional cell.", "The remaining notes are on the crystal's structure and ground state.", "Without spin–orbit coupling, a narrow gap in r²SCAN+rVV10 of a compound of Sb, Te, Hg or Tl can be too wide as well as too narrow."], "values": {"r²SCAN_gap_without_the_coupling_eV": 0.29, "r²SCAN_gap_with_the_coupling_eV": 0.24, "valence_top_at": "near k = (1, 0.06, 0)", "conduction_bottom_at": "Γ", "valence_spin_splitting_meV": 0, "valence_spin_splitting_coefficient_α_eV_Å": 0, "conduction_spin_splitting_meV": 0, "conduction_spin_splitting_coefficient_α_eV_Å": 0}, "structure": {"cell": {"a": 11.45, "b": 3.726, "c": 8.765, "beta": 117.66}, "sites": [["Pt", "2a", 0, 0, 0], ["Ge", "4i", 0.2424, 0, 0.1969], ["Te", "4i", 0.4772, 0, 0.1997], ["S", "4i", 0.1907, 0, 0.6221]], "relaxed_in": "r²SCAN+rVV10", "starting_structure": "a calculated one from the Alexandria database"}, "ground_state": {"method": "r²SCAN+rVV10", "program": "dft", "energy_above_hull_meV_per_atom": 98, "magnetic_order": "none"}, "notes_on_the_results": {"notes": ["Without the coupling, neither edge is a threefold level that lies clear of the other bands, so no split-off energy is given."]}, "run_times": {"this_property": ["r²SCAN single point, 2 runs (7 atoms): 8 s (72 k-points) and 14 s (240 k-points) on 4 vCPUs.", "r²SCAN single point with band energies (7 atoms, 144 k-points, bands at 232 k-points): 12 s on 16 vCPUs (AMD EPYC).", "r²SCAN single point with band energies (7 atoms, 144 k-points, bands at 29 k-points): 11 s on 4 vCPUs (AMD EPYC).", "r²SCAN+SOC single point with band energies (7 atoms, 108 k-points, with a search for the band edges over many further k-points): 14 s on 16 vCPUs (AMD EPYC).", "Together these used 9.1 vCPU-minutes."]}}